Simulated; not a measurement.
{"formula": "Mg3AgAl3Ge2", "space_group": "P-62m", "property": "relaxed structure and formation energy", "method": {"name": "r²SCAN", "program": "dft", "known_error": "On alloys and other crystals with few anions or none in our tests, it missed measured formation enthalpies by 0.05 eV per atom and volumes by 1.5% on average. Its competing phases and elements may have used any of our builds. Put on one zero, their energies agreed within 0.13 meV per atom in nine of ten, but about one magnetic run in fifty ended in another state."}, "notes": ["A learned potential took the relaxation's first steps, and DFT finished it. No distortion of lower symmetry was looked for, except any that an order of spins or orbitals brings, so the crystal may be unstable against one.", "The hull is built from a list of measured and predicted phases of these elements, in the same method. Most of those were relaxed by a learned potential and then loosely by DFT, which in a few left the potential's cell as it was.", "In our tests the cohesive energies of 22 transition metals missed by 0.4 eV per atom on average, and a compound carries its elements' errors in proportion.", "The states at the Fermi level are averaged over about 0.1 eV.", "The formation energy is relative to hcp Mg, fcc Ag, fcc Al and diamond Ge.", "Our list of phases has no other structure of this formula, so none was compared."], "structure": {"cell": {"a": 6.742, "c": 4.143}, "sites": [["Mg", "3f", 0.412, 0, 0], ["Ag", "1a", 0, 0, 0], ["Al", "3g", 0.7527, 0, 0.5], ["Ge", "2d", "1/3", "2/3", 0.5]], "relaxed_in": "r²SCAN", "before_relaxation": {"source": "a calculated one from the Alexandria database", "space_group": "P-62m", "cell": {"a": 6.819, "c": 4.15}, "sites": [["Mg", "3f", 0.4106, 0, 0], ["Ag", "1a", 0, 0, 0], ["Al", "3g", 0.7519, 0, 0.5], ["Ge", "2d", "1/3", "2/3", 0.5]]}}, "values": {"formation_energy_eV_per_atom": -0.15, "energy_above_hull_meV_per_atom": 39, "cohesive_energy_eV_per_atom": 3.1, "band_gap_eV": 0.0, "states_at_fermi_level_per_eV_per_atom": 0.29, "unenhanced_sommerfeld_coefficient_mJ_per_K2_per_mol_of_atoms": 0.69, "density_g_per_cm3": 4.14, "volume_Å3_per_atom": 18.12, "magnetic_order": "none", "dimensions_of_bonding": 3, "is_polar": false, "nearest_neighbours_Å": {"Al–Ge": 2.59, "Ag–Al": 2.66, "Mg–Ag": 2.78}, "neighbours": {"Mg": "1 Ag at 2.78 Å, 4 Ge at 2.90 Å, 6 Al (2 at 3.09 and 4 at 3.19 Å) and 4 Mg at 3.52 Å", "Ag": "6 Al at 2.66 Å and 3 Mg at 2.78 Å", "Al": "2 Ge at 2.59 Å, 2 Ag at 2.66 Å, 2 Al at 2.89 Å and 6 Mg (2 at 3.09 and 4 at 3.19 Å)", "Ge": "3 Al at 2.59 Å and 6 Mg at 2.90 Å"}, "shortest_distances_of_other_pairs_Å": {"Ge–Ge": 3.89}, "lowest_mixture_of_other_formulas": [{"formula": "Mg2Ge", "space_group": "Fm-3m", "share_of_atoms": 0.444, "formation_energy_eV_per_atom": -0.351, "structure_is_from": "the Materials Project"}, {"formula": "AgAl", "space_group": "Pmmn", "share_of_atoms": 0.222, "formation_energy_eV_per_atom": -0.043, "structure_is_from": "Alexandria"}, {"formula": "MgAl2Ge2", "space_group": "P-3m1", "share_of_atoms": 0.185, "formation_energy_eV_per_atom": -0.13, "structure_is_from": "the Materials Project"}, {"formula": "Al", "share_of_atoms": 0.148}], "energy_above_that_mixture_meV_per_atom": 39}, "notes_on_the_results": {"notes": ["No moments survive from a start with parallel spins.", "Its electrons could fill whole bands, but these overlap the next by at least 1.21 eV."]}, "run_times": {"relaxation_and_ground_state": ["The learned potential PET-MAD, first guess at the structure, which DFT may not use (9 atoms): 17 s on 4 vCPUs (AMD EPYC).", "r²SCAN single point, 4 runs (9 atoms): from 9 s (243 k-points, light settings) to 20 s (768 k-points) on 4 vCPUs (AMD EPYC), summing to 56 s.", "r²SCAN relaxation (9 atoms, 324 k-points, 5 steps): 19 s on 4 vCPUs (AMD EPYC).", "r²SCAN single point with band energies (9 atoms, 360 k-points, bands at 134 k-points): 14 s on 16 vCPUs (AMD EPYC).", "Together these used 9.9 vCPU-minutes."]}}